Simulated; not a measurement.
{"formula": "BaV4O8", "space_group": "C2/m", "property": "lattice thermal conductivity", "of": {"temperature_K": 300}, "method": {"name": "harmonic phonons by finite displacements in r²SCAN+U", "program": "Our DFT code for the forces and phonopy 4.13 for the interpolation, with our own scripts for the force constants and sums", "known_error": "In our tests of r²SCAN, 11 of 136 crystals with a measured structure had an imaginary mode, and in 7 crystals whose lowest mode was at 20i to 73i cm⁻¹, VASP's lay within 9 cm⁻¹ of it."}, "notes": ["Wavevectors q are in the reciprocal axes of the conventional cell.", "The remaining notes are on the crystal's structure and ground state.", "In our tests on oxides, the gap in r²SCAN with a U missed measured ones by 0.5 eV on average, and was about as often too wide as too narrow.", "r²SCAN+U can choose the wrong magnetic order, or give one to a crystal that really has none."], "caution": "Some of these results are doubtful; see the notes after them.", "structure": {"cell": {"a": 10.037, "b": 5.948, "c": 8.062, "beta": 128.11}, "sites": [["Ba", "2a", 0, 0, 0], ["V", "4h", 0, 0.2584, 0.5], ["V", "4i", 0.256, 0, 0.529], ["O", "4i", 0.1678, 0, 0.6665], ["O", "4i", 0.3309, 0, 0.3461], ["O", "8j", 0.0907, 0.2452, 0.3377]], "relaxed_in": "r²SCAN+U (U = 1 eV on V)", "starting_structure": "a calculated one from the Alexandria database"}, "values": {"conductivity_W_per_m_K": null}, "ground_state": {"method": "r²SCAN+U", "program": "our DFT code", "energy_above_hull_meV_per_atom": 93, "magnetic_order": "ferromagnetic", "kind_of_order_is_decided_in_this_method": false}, "notes_on_the_results": {"notes": ["No conductivity was calculated, since the Boltzmann equation needs every phonon to be real.", "There are imaginary modes at 4 of the 6 wavevectors that were calculated. The lowest calculated mode is 213i cm⁻¹ at q = (1, 0, 1/2). It has 63% of its kinetic energy on V and 37% on O, and moves the atoms mostly along b. O moves furthest. So the crystal would distort at 0 K, unless zero-point motion prevents it. Heat can make such a structure stable, which harmonic phonons can't show.", "The remaining notes are on the crystal's structure and ground state.", "Another structure of this formula, one built by analogy in space group C2/m too but with its atoms arranged differently, lies 34 meV per atom below the crystal.", "The magnetic order is undecided, since the lowest states are too close to rank with confidence."]}, "run_times": {"this_property": ["Our DFT code, r²SCAN+U single point, 106 runs (spin-polarised): from 22 s (13 atoms, 256 k-points) to 2.8 min (26 atoms, 128 k-points) on 16 vCPUs (AMD EPYC), summing to 2.9 h.", "Our DFT code, PBEsol+U single point, 4 runs (13 atoms, spin-polarised): from 10 s (36 k-points, light settings) to 15 s (48 k-points) on 4 vCPUs (AMD EPYC), summing to 51 s.", "Our DFT code, PBEsol+U single point, 2 runs (13 atoms, spin-polarised): 11 s (216 k-points) and 15 s (256 k-points) on 16 vCPUs (AMD EPYC).", "Our DFT code, PBEsol+U search for the lowest filling of the orbitals, 2 runs (13 atoms, 16 k-points, spin-polarised, light settings): 6 to 52 s each on 4 vCPUs (AMD EPYC).", "Our DFT code, PBEsol+U relaxation (13 atoms, 100 k-points, spin-polarised, 8 steps): 21 s on 16 vCPUs (AMD EPYC).", "Our DFT code, PBEsol+U single point with band energies, 2 runs (13 atoms, 216 k-points, spin-polarised): 16 s (bands at 22 k-points) and 29 s (bands at 197 k-points) on 16 vCPUs (AMD EPYC).", "Our DFT code, PBEsol+U DFPT permittivity and Born charges with their ground state (13 atoms, 216 k-points, 1,152-point k-mesh for the field's response in a reduced basis, 1,440-point k-mesh for the sum of the electric susceptibility, spin-polarised): 9.1 min on 32 vCPUs (Intel Xeon).", "phonopy, phonon spectrum and thermal properties from given force constants (13 atoms): 18 s on 4 vCPUs (Intel Xeon).", "phonopy, phonon density of states from given force constants (13 atoms): 8 s on 4 vCPUs (Intel Xeon).", "Together these used 52 vCPU-hours."]}}